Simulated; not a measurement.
{"material": "Ir(111) on HfO₂(111) (baddeleyite structure)", "family": "metal films on oxides and halides", "design": {"metal": "Ir(111)", "substrate": "HfO2(111)"}, "interface": "Ir(111) on HfO₂(111) (baddeleyite structure)", "metal_structure": "fcc", "model": "A clean film on a clean face, at 0 K. It is strained to a common cell with at least six of its atoms to a layer, and never to a smaller one or a multiple of that, even where the two lattices match, so it usually meets the face at many different sites. The work of adhesion is the work to part them, or twice the metal's surface energy if that is less. The contact angle follows from it by the Young–Dupré equation.", "method": "r²SCAN+rVV10 with PAW at 450 eV, in the DFT code. The learned potential PET-MAD searched for the face's reconstruction and the film's placing, and DFT relaxed the lowest that it found, with the ceramic's lower half held and the film's outer layers rigid. There is no dipole correction. Each material's crystal and surface energy, and an insulator's band edges, were calculated once beforehand, and aren't among this design's timed runs.", "check_against_measurements": {"summary": "The work of adhesion was compared with published wetting, mostly read at second hand (Harding 1970, Ogino 1973, Li 1992, Gladkikh 2015, and others). Nearly all is of liquid drops, whose works were divided by 0.78, the median ratio of the liquids' measured tensions to the calculated surface energies. On 46 pairs, changes were 0.73 J/m² off, against 0.84 for predicting none, but changes of substrate alone were no better than predicting none, and Fe, Co and Ni on silica came out about 1 J/m² too low. So the least change is supported only for a change of metal. A single contact angle, fitted to all pairs, does better, at 0.60. Pairs that reacted in the laboratory were left out, though some are allowed here, such as Ti on MgO. The angle was not scored, and the height and the barrier are unchecked. Three pairs that were found later, on Y₂O₃ and BaTiO₃, were missed by 0.4 to 0.6 J/m², and leave those figures nearly as they are. Only 16 of the listed crystals were compared, so the rest are unchecked, as are films of Sb, Bi and compounds.", "properties": {"work of adhesion": {"bar": "missed, with an error in a change of 0.73 J/m² where at most 0.45 was allowed, and 73% of signs right where 80% were needed", "least_change_taken_as_resolved": "0.8 J/m²"}}, "failed": {"a work of adhesion's change between two substrates": "an error in a change of 0.68 J/m², against a bar of 0.45 and 0.60 for predicting no change"}}, "work_of_adhesion_J_per_m2": 1.4, "work_to_part_J_per_m2": 1.4, "work_to_part_before_sides_relax_J_per_m2": 1.89, "work_to_part_by_PET_MAD_J_per_m2": 0.79, "contact_angle_degrees": 121, "metal_surface_energy_J_per_m2": 2.91, "ceramic_surface_energy_mean_of_both_faces_J_per_m2": 1.7, "first_layer_above_highest_ceramic_atom_angstrom": 1.76, "first_layer_to_nearest_ceramic_atom": {"Ir–O": {"least_angstrom": 1.99, "mean_angstrom": 2.59}, "Ir–Hf": {"least_angstrom": 2.84, "mean_angstrom": 3.19}}, "area_angstrom2": 97.4, "film_principal_strains": [0.0659, -0.0431], "angle_as_laid_between_film_shortest_in_plane_bond_and_face_shortest_repeat_degrees": 27.7, "k_mesh": [4, 2, 1], "electron_barrier_with_HSE06_edges_eV": 2.39, "ceramic_HSE06_gap_on_its_mesh_eV": 5.71, "barrier_range_over_the_middle_atoms_eV": 1.01, "barrier_definition": "The bulk's HSE06 conduction edge, lined up on the electrostatic potential at the slab's middle atoms, less the slab's r²SCAN+rVV10 Fermi level. The range is the span of those atoms' line-ups. That span is between single sites of a thin, relaxed slab, and isn't the mean's error. In 101 test designs the innermost atoms alone moved the mean by at most about 0.25 eV.", "bulk_HSE06_and_r2SCAN_edges_seconds_on_16_CPUs": 60, "structure_relaxed_by_PET_MAD": {"cell_angstrom": [[-3.101, 6.702, 0.0], [-11.432, -6.702, 0.0], [0.0, 0.0, 27.248]], "elements": ["O", "O", "O", "O", "O", "O", "O", "O", "Hf", "Hf", "Hf", "Hf", "Hf", "Hf", "Hf", "Hf", "O", "O", "O", "O", "O", "O", "O", "O", "O", "O", "O", "O", "O", "O", "O", "O", "Hf", "Hf", "Hf", "Hf", "Hf", "Hf", "Hf", "Hf", "O", "O", "O", "O", "O", "O", "O", "O", "O", "O", "O", "O", "O", "O", "O", "O", "Hf", "Hf", "Hf", "Hf", "Hf", "Hf", "Hf", "Hf", "O", "O", "O", "O", "O", "O", "O", "O", "Ir", "Ir", "Ir", "Ir", "Ir", "Ir", "Ir", "Ir", "Ir", "Ir", "Ir", "Ir", "Ir", "Ir", "Ir", "Ir", "Ir", "Ir", "Ir", "Ir", "Ir", "Ir", "Ir", "Ir", "Ir", "Ir", "Ir", "Ir", "Ir", "Ir", "Ir", "Ir", "Ir", "Ir", "Ir", "Ir", "Ir", "Ir", "Ir", "Ir", "Ir", "Ir", "Ir", "Ir", "Ir", "Ir", "Ir", "Ir", "Ir", "Ir", "Ir", "Ir", "Ir", "Ir", "Ir", "Ir", "Ir", "Ir", "Ir", "Ir"], "positions_angstrom": [[-3.96, 3.54, 5.5], [-8.126, -3.162, 5.5], [-8.328, 2.864, 5.762], [-12.493, -3.838, 5.762], [-3.152, -1.296, 5.832], [-10.419, -1.296, 5.832], [-6.62, -0.48, 6.024], [-13.886, -0.48, 6.024], [-4.305, 5.24, 6.432], [-8.47, -1.462, 6.432], [-4.905, -1.871, 6.506], [-12.171, -1.871, 6.506], [-2.942, 2.302, 6.684], [-10.209, 2.302, 6.684], [-6.9, 1.568, 6.77], [-11.066, -5.134, 6.77], [-1.537, 0.674, 7.08], [-8.804, 0.674, 7.08], [-4.849, 1.566, 7.152], [-9.015, -5.136, 7.152], [-2.656, 4.088, 7.614], [-6.821, -2.614, 7.614], [-6.973, 3.426, 7.744], [-11.138, -3.276, 7.744], [-4.659, -0.916, 8.302], [-11.925, -0.916, 8.302], [-4.828, 5.121, 8.471], [-8.993, -1.581, 8.471], [-6.836, 0.906, 8.705], [-11.001, -5.796, 8.705], [-2.926, 1.838, 8.887], [-10.193, 1.838, 8.887], [-4.829, 0.87, 9.251], [-12.096, 0.87, 9.251], [-1.436, 0.379, 9.336], [-8.703, 0.379, 9.336], [-6.686, 4.411, 9.484], [-10.852, -2.291, 9.484], [-3.243, 3.929, 9.606], [-7.424, -2.782, 9.612], [-5.121, 2.965, 9.95], [-9.313, -3.746, 9.973], [-5.427, -2.874, 10.148], [-12.701, -2.784, 10.206], [-3.279, -0.339, 10.357], [-10.524, -0.38, 10.372], [-3.47, 5.72, 10.538], [-7.603, -0.989, 10.522], [-1.101, 1.373, 11.146], [-8.418, 1.327, 11.18], [-5.442, 0.77, 11.246], [-12.645, 0.704, 11.27], [-3.24, 3.292, 11.688], [-7.41, -3.51, 11.681], [-6.563, 4.135, 11.737], [-10.785, -2.66, 11.822], [-8.49, 3.193, 12.14], [-12.684, -3.582, 12.196], [-5.123, 2.64, 12.097], [-9.278, -4.127, 12.145], [-0.044, -0.098, 12.342], [-7.303, -0.061, 12.338], [-3.867, -0.508, 12.369], [-11.076, -0.581, 12.403], [-5.705, -1.433, 12.532], [-12.984, -1.435, 12.805], [-1.873, -0.544, 13.038], [-9.07, -0.858, 12.94], [-6.934, 1.971, 13.062], [-11.061, -4.921, 13.113], [-4.018, 1.304, 13.209], [-11.333, 1.218, 13.38], [-16.116, -0.146, 15.139], [-18.646, 1.238, 15.224], [-13.948, 1.369, 15.183], [-16.389, 2.653, 15.175], [-15.755, -2.821, 15.211], [-11.511, 2.563, 15.135], [-14.123, 3.984, 15.219], [-13.516, -1.386, 15.046], [-9.196, 3.882, 15.19], [-11.805, 5.318, 15.041], [-11.12, -0.115, 15.239], [-7.034, 5.254, 15.252], [-9.489, 6.55, 15.271], [-8.947, 1.268, 15.298], [-6.665, 2.606, 15.103], [-15.08, -1.402, 17.333], [-17.707, -0.065, 17.371], [-12.871, -0.008, 17.306], [-15.437, 1.259, 17.344], [-17.966, 2.613, 17.392], [-10.552, 1.321, 17.442], [-13.147, 2.635, 17.372], [-15.702, 3.983, 17.405], [-8.25, 2.634, 17.394], [-10.937, 4.002, 17.257], [-13.425, 5.341, 17.363], [-5.962, 3.949, 17.346], [-8.574, 5.287, 17.437], [-11.09, 6.639, 17.395], [-8.808, 7.991, 17.378], [-14.176, -2.683, 19.535], [-16.734, -1.342, 19.535], [-11.889, -1.342, 19.535], [-14.447, -0.002, 19.535], [-17.005, 1.338, 19.535], [-9.603, -0.002, 19.535], [-12.161, 1.338, 19.535], [-14.719, 2.679, 19.535], [-7.316, 1.338, 19.535], [-9.874, 2.679, 19.535], [-12.432, 4.019, 19.535], [-5.03, 2.679, 19.535], [-7.588, 4.019, 19.535], [-10.146, 5.36, 19.535], [-7.86, 6.7, 19.535], [-16.062, -0.002, 21.748], [-18.62, 1.338, 21.748], [-13.776, 1.338, 21.748], [-16.334, 2.679, 21.748], [-15.79, -2.683, 21.748], [-11.489, 2.679, 21.748], [-14.047, 4.019, 21.748], [-13.504, -1.342, 21.748], [-9.203, 4.019, 21.748], [-11.761, 5.36, 21.748], [-11.218, -0.002, 21.748], [-6.916, 5.36, 21.748], [-9.474, 6.7, 21.748], [-8.931, 1.338, 21.748], [-6.645, 2.679, 21.748]]}, "structure_relaxed_by_DFT": {"cell_angstrom": [[-3.101, 6.702, 0.0], [-11.432, -6.702, 0.0], [0.0, 0.0, 27.248]], "elements": ["O", "O", "O", "O", "O", "O", "O", "O", "Hf", "Hf", "Hf", "Hf", "Hf", "Hf", "Hf", "Hf", "O", "O", "O", "O", "O", "O", "O", "O", "O", "O", "O", "O", "O", "O", "O", "O", "Hf", "Hf", "Hf", "Hf", "Hf", "Hf", "Hf", "Hf", "O", "O", "O", "O", "O", "O", "O", "O", "O", "O", "O", "O", "O", "O", "O", "O", "Hf", "Hf", "Hf", "Hf", "Hf", "Hf", "Hf", "Hf", "O", "O", "O", "O", "O", "O", "O", "O", "Ir", "Ir", "Ir", "Ir", "Ir", "Ir", "Ir", "Ir", "Ir", "Ir", "Ir", "Ir", "Ir", "Ir", "Ir", "Ir", "Ir", "Ir", "Ir", "Ir", "Ir", "Ir", "Ir", "Ir", "Ir", "Ir", "Ir", "Ir", "Ir", "Ir", "Ir", "Ir", "Ir", "Ir", "Ir", "Ir", "Ir", "Ir", "Ir", "Ir", "Ir", "Ir", "Ir", "Ir", "Ir", "Ir", "Ir", "Ir", "Ir", "Ir", "Ir", "Ir", "Ir", "Ir", "Ir", "Ir", "Ir", "Ir", "Ir", "Ir"], "positions_angstrom": [[-3.96, 3.54, 5.5], [-8.126, -3.162, 5.5], [-8.328, 2.864, 5.762], [-12.493, -3.838, 5.762], [-3.152, -1.296, 5.832], [-10.419, -1.296, 5.832], [-6.62, -0.48, 6.024], [-13.886, -0.48, 6.024], [-4.305, 5.24, 6.432], [-8.47, -1.462, 6.432], [-4.905, -1.871, 6.506], [-12.171, -1.871, 6.506], [-2.942, 2.302, 6.684], [-10.209, 2.302, 6.684], [-6.9, 1.568, 6.77], [-11.066, -5.134, 6.77], [-1.537, 0.674, 7.08], [-8.804, 0.674, 7.08], [-4.849, 1.566, 7.152], [-9.015, -5.136, 7.152], [-2.656, 4.088, 7.614], [-6.821, -2.614, 7.614], [-6.973, 3.426, 7.744], [-11.138, -3.276, 7.744], [-4.659, -0.916, 8.302], [-11.925, -0.916, 8.302], [-4.828, 5.121, 8.471], [-8.993, -1.581, 8.471], [-6.836, 0.906, 8.705], [-11.001, -5.796, 8.705], [-2.926, 1.838, 8.887], [-10.193, 1.838, 8.887], [-4.829, 0.87, 9.251], [-12.096, 0.87, 9.251], [-1.436, 0.379, 9.336], [-8.703, 0.379, 9.336], [-6.686, 4.411, 9.484], [-10.852, -2.291, 9.484], [-3.234, 3.924, 9.611], [-7.416, -2.783, 9.618], [-5.124, 2.968, 9.936], [-9.32, -3.749, 9.962], [-5.429, -2.877, 10.117], [-12.7, -2.76, 10.189], [-3.282, -0.333, 10.345], [-10.518, -0.379, 10.361], [-3.483, 5.708, 10.529], [-7.625, -1.0, 10.516], [-1.066, 1.392, 11.102], [-8.404, 1.333, 11.158], [-5.459, 0.772, 11.223], [-12.635, 0.686, 11.25], [-3.226, 3.246, 11.655], [-7.404, -3.553, 11.649], [-6.564, 4.132, 11.706], [-10.782, -2.661, 11.791], [-8.495, 3.191, 12.138], [-12.682, -3.595, 12.211], [-5.117, 2.647, 12.09], [-9.273, -4.125, 12.127], [-0.026, -0.092, 12.311], [-7.285, -0.053, 12.327], [-3.883, -0.54, 12.369], [-11.077, -0.614, 12.377], [-5.734, -1.451, 12.448], [-12.997, -1.452, 12.76], [-1.868, -0.49, 12.962], [-9.067, -0.862, 12.896], [-6.932, 1.987, 13.038], [-11.036, -4.923, 13.057], [-4.048, 1.278, 13.163], [-11.337, 1.2, 13.344], [-16.138, -0.152, 15.051], [-18.667, 1.24, 15.152], [-13.973, 1.379, 15.099], [-16.406, 2.644, 15.079], [-15.778, -2.822, 15.11], [-11.519, 2.58, 15.053], [-14.144, 3.991, 15.144], [-13.548, -1.384, 14.978], [-9.182, 3.865, 15.11], [-11.868, 5.351, 14.982], [-11.162, -0.104, 15.166], [-7.048, 5.259, 15.153], [-9.491, 6.518, 15.169], [-9.006, 1.293, 15.199], [-6.684, 2.583, 15.048], [-15.119, -1.396, 17.232], [-17.718, -0.065, 17.277], [-12.91, 0.005, 17.226], [-15.45, 1.275, 17.249], [-17.989, 2.622, 17.292], [-10.581, 1.329, 17.354], [-13.147, 2.641, 17.262], [-15.719, 3.99, 17.302], [-8.252, 2.629, 17.304], [-10.94, 4.013, 17.178], [-13.444, 5.351, 17.274], [-5.952, 3.94, 17.241], [-8.59, 5.299, 17.342], [-11.111, 6.648, 17.273], [-8.839, 7.988, 17.28], [-14.197, -2.671, 19.44], [-16.755, -1.33, 19.44], [-11.91, -1.33, 19.44], [-14.468, 0.01, 19.44], [-17.026, 1.35, 19.44], [-9.624, 0.01, 19.44], [-12.182, 1.35, 19.44], [-14.74, 2.691, 19.44], [-7.338, 1.35, 19.44], [-9.896, 2.691, 19.44], [-12.454, 4.031, 19.44], [-5.051, 2.691, 19.44], [-7.609, 4.031, 19.44], [-10.167, 5.372, 19.44], [-7.881, 6.712, 19.44], [-16.083, 0.01, 21.654], [-18.641, 1.35, 21.654], [-13.797, 1.35, 21.654], [-16.355, 2.691, 21.654], [-15.812, -2.671, 21.654], [-11.51, 2.691, 21.654], [-14.068, 4.031, 21.654], [-13.525, -1.33, 21.654], [-9.224, 4.031, 21.654], [-11.782, 5.372, 21.654], [-11.239, 0.01, 21.654], [-6.938, 5.372, 21.654], [-9.496, 6.712, 21.654], [-8.952, 1.35, 21.654], [-6.666, 2.691, 21.654]]}, "run_times": ["search of a film's placings with PET-MAD (132 atoms): 128 s on 16 vCPUs (AMD EPYC).", "r²SCAN+rVV10 relaxation of a slab, 5 runs (60 to 132 atoms): 30 to 379 s each on 16 vCPUs (AMD EPYC, Intel Xeon).", "r²SCAN+rVV10 levels of a slab (132 atoms): 124 s on 16 vCPUs (AMD EPYC)."]}